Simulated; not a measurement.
{"material": "amorphous Si₂N₂O", "defect": "Cu in place of Si", "method": "These results are calculated by density functional theory, in the hybrid HSE06 unless a key names another functional. The film is modelled by 6 periodic cells, with no surface, which were chosen from 32 for a low energy, a wide gap and few dangling bonds. First the learned potential PET-MAD-S 1.6 quenched 1 from the melt at about 60 K/ps, with springs to keep hot anions from pairing; learned NEP potentials quenched 5 from the melt at about 4 K/ps and a chosen density, with springs against gas molecules, and the learned PET-MAD-S 1.6 annealed those. r²SCAN then aged each by keeping whichever of over 100 local disturbances lowered it, and r²SCAN+rVV10 relaxed it to zero stress. Plain r²SCAN then relaxed its atoms once more. Each site is a random Si atom of a cell. The film only relaxes about the defect, and isn't melted or annealed with it, so an impurity that was there during growth may be bonded otherwise. Our plane-wave PAW DFT code relaxed each charge at fixed volume and spin, first in r²SCAN (500 eV) from distorted starts and from the neighbouring charges' structures, and then in HSE06 (450 eV) from the best of those, at the k-point (¼, ¼, ¼), with Γ too for the band edges. Spin–orbit coupling and zero-point motion are left out. Charged cells have Kumagai and Oba's correction, and vertical levels that of Gake et al., both in our own code, with the film's dielectric constants from perturbation theory in r²SCAN, at Γ in one to three of its cells.", "known_error": "In our tests, mostly on vacancies, H and main-group guests in oxides and nitrides, a site's thermodynamic level in HSE06 moved by 0.05 eV in VASP at the same structures (root mean square), by 0.2 in a cell four times as large, and by 0.2 with 60% more starts, which moved a mean of six sites by 0.1. Most hardly moved, and a few by 1 eV or more. Those starts moved HSE06's vertical levels by 0.4 eV, and formation energies in both HSE06 and r²SCAN by 0.2, apart from two sites in Si₃N₄. Where we compared them, HSE06's gaps of such cells lay from about 1.5 eV under measured ones (SiO₂ and AlN) to about 1 over (Nb₂O₅), so whether a level near an edge is in a real film's gap isn't settled.", "check_against_measurements": "We found no measured level of an identified defect in an amorphous nitride. In HSE06, eleven vertical levels in amorphous oxides were 0.9 eV from measured absorption, photoemission and detrapping energies (root mean square), which misses our bar of 0.6, though an absorption also has the attraction that these leave out. The error in a change was 1.2 eV, against 2.1 for predicting none. HSE06's thermodynamic levels in two silicate glasses failed against redox potentials in melts: under 80% of pairs were in order, and changes were worse than predicting none. A melt compensates each charge and these cells don't, and the errors follow the defect's charge, by about 1 eV for each unit.", "definitions": "A level is the Fermi level at which two relaxed charges are equal in energy, whatever barrier lies between them. A vertical level keeps the atoms of its first charge, and has no attraction between electron and hole. Each method's edges are its own highest filled and lowest empty levels of the same cell with nothing added. They can be tail states, and they and the film's own traps can lie on the miscoordinated atoms that a fast quench leaves. U is the level at which a charge gains an electron less that at which it loses one. It is given only at sites where every carrier is on or beside the defect, and the spin on the Cu changes in both steps with no bond between anions made or broken, so its mean needn't be the difference of the mean levels. A carrier counts as spread if under about half of it lies in a sphere of 15 atoms' volume. So small a cell can't hold a shallow, hydrogen-like state. A state with no unpaired electron is spin-restricted. Each method has its own state of each charge, which is the lowest that it found, except that one with a spread carrier has to be 0.7 eV lower to count, and one with a carrier trapped elsewhere 0.5 eV. Charges that weren't tried can be lower, as the film itself can trap further carriers. A bond is any contact within 0.45 Å of the covalent radii's sum that no third atom bridges at over 80°. Formation energies have the Fermi level at the method's own valence edge, and exchange atoms with fcc Cu and Si. They leave out what the glass itself gained, where undoing the defect shows a gain. If the Cu held all the change, its formal valence would be the charge plus 4. An atom's spin or share is that in its Voronoi cell.", "charges_tried": ["0", "−1", "−2"], "charges_left_out_as_too_large_for_the_cell": ["−3"], "site": "5 of 6", "place_angstrom": [10.76, 5.04, 5.11], "bonds_of_the_Si_that_was_there_in_r2scan": "O at 1.61, O at 1.66, N at 1.74, N at 1.75 Å", "the_host_cells_atoms_by_number_of_bonds_in_r2scan": {"N": {"2": 1, "3": 41, "4": 2}, "O": {"2": 22}, "Si": {"4": 43, "5": 1}}, "structure_before_relaxing_made_from_the_r2scan_host": {"lattice_angstrom": [[11.337, 0.254, -0.166], [0.25, 10.984, -0.148], [-0.163, -0.148, 10.613]], "positions_angstrom": {"N1": [8.77, 9.13, 2.86], "N2": [8.17, 6.69, 4.06], "N3": [2.21, 6.44, 2.21], "N4": [10.74, 3.15, 1.56], "N5": [10.92, 9.67, 0.27], "N6": [0.51, 2.91, 10.1], "N7": [9.17, 7.46, 9.51], "N8": [11.46, 5.09, 3.51], "N9": [9.17, 4.62, 10.14], "N10": [5.64, 9.97, 2.73], "N11": [2.77, 4.83, 10.33], "N12": [8.68, 7.69, 6.68], "N13": [3.48, 1.18, 2.65], "N14": [6.34, 8.63, 5.38], "N15": [10.79, 10.63, 2.88], "N16": [7.32, 0.22, 6.13], "N17": [9.13, 4.55, 5.44], "N18": [8.39, 0.29, 0.86], "N19": [7.36, 4.24, 8.06], "N20": [2.13, 9.41, 2.17], "N21": [6.39, 2.25, 1.66], "N22": [6.63, 4.73, 0.22], "N23": [3.69, 10.61, 0.24], "N24": [2.83, 3.4, 8.26], "N25": [6.66, 5.74, 5.85], "N26": [4.66, 9.15, 8.93], "N27": [-0.02, 8.02, 7.86], "N28": [7.24, 9.33, 8.19], "N29": [7.6, 2.59, 5.81], "N30": [10.2, 1.32, 5.37], "N31": [10.31, 1.21, 9.96], "N32": [4.44, 4.2, 2.03], "N33": [9.78, 2.94, 7.61], "N34": [3.45, 2.3, 0.21], "N35": [5.73, 0.41, 10.11], "N36": [-0.3, 5.66, 1.09], "N37": [4.19, 8.08, 0.94], "N38": [4.15, 10.43, 4.59], "N39": [1.0, 0.55, 1.45], "N40": [5.65, 1.64, 4.31], "N41": [7.08, 4.03, 3.27], "N42": [8.21, 1.09, 3.54], "N43": [3.41, 0.74, 8.56], "N44": [2.04, 3.66, 2.07], "O45": [8.64, 6.83, 1.38], "O46": [0.62, 1.98, 3.82], "O47": [2.84, 9.79, 6.75], "O48": [6.75, 6.8, 8.35], "O49": [4.02, 7.91, 3.65], "O50": [6.67, 9.06, 0.22], "O51": [5.06, 2.29, 6.97], "O52": [0.52, 1.46, 7.72], "O53": [2.27, 8.54, 9.3], "O54": [2.73, 1.44, 6.12], "O55": [5.36, 10.58, 6.89], "O56": [0.43, 7.13, 10.02], "O57": [11.25, 7.84, 2.88], "O58": [0.29, 3.57, 5.98], "O59": [11.05, 6.5, 5.73], "O60": [10.46, 8.98, 5.14], "O61": [1.41, 10.69, 4.75], "O62": [4.72, 5.31, 7.98], "O63": [9.66, 9.9, 8.8], "O64": [2.25, 6.2, 8.05], "O65": [7.69, 2.3, 9.94], "O66": [6.42, 7.59, 2.35], "Si67": [3.5, 2.73, 1.89], "Si68": [10.39, 7.86, 6.36], "Si69": [8.01, 7.57, 2.63], "Si70": [0.58, 3.35, 2.93], "Si71": [7.11, 1.43, 0.35], "Si72": [2.3, 3.22, 9.9], "Si73": [8.93, 10.81, 2.35], "Si74": [6.29, 5.47, 7.53], "Si75": [9.74, 10.73, 10.17], "Si76": [7.59, 3.95, 9.79], "Si77": [2.58, -0.01, 1.77], "Si78": [4.69, 0.44, 3.59], "Si79": [3.08, 7.94, 2.29], "Si80": [6.16, 4.05, 1.64], "Si81": [10.33, 8.99, 3.55], "Si82": [6.17, 1.63, 5.98], "Si83": [8.44, 3.68, 6.85], "Si84": [0.15, 1.75, 0.7], "Si85": [1.32, 7.36, 8.69], "Si86": [10.75, 4.36, 0.34], "Si87": [8.49, 1.17, 5.27], "Si88": [0.49, 6.15, 2.53], "Si89": [9.52, 6.41, 0.11], "Si90": [6.78, 9.85, 6.6], "Si91": [10.94, 2.48, 6.42], "Si92": [6.19, 9.74, 9.46], "Si93": [2.82, 10.85, 5.51], "Si94": [10.83, 2.22, 8.73], "Si95": [7.42, 7.27, 5.51], "Si96": [6.92, 2.29, 3.3], "Si97": [4.01, 0.77, 10.15], "Si98": [7.69, 5.04, 4.53], "Si99": [-0.05, 0.58, 4.32], "Si100": [3.54, 8.89, 10.19], "Si101": [3.5, 2.04, 7.45], "Si102": [8.02, 7.8, 8.29], "Si103": [5.09, 9.05, 4.19], "Si104": [0.59, 9.96, 1.65], "Si105": [10.56, 8.5, 9.36], "Si106": [3.0, 5.06, 1.48], "Si107": [4.04, 10.19, 7.76], "Si108": [3.27, 5.05, 8.63], "Si109": [5.71, 8.76, 1.49], "Cu110": [10.76, 5.04, 5.11]}}, "gap_in_hse06_ev": 4.71, "gap_in_r2scan_ev": 3.81, "levels": [{"charges": "0/−1", "above_valence_edge_in_hse06_ev": 0.62, "below_conduction_edge_in_hse06_ev": 4.09, "above_valence_edge_in_r2scan_ev": 0.25, "notes_on_hse06": ["Here the spin changes on the atoms beside the Cu, and hardly on the Cu itself."]}, {"charges": "−1/−2", "above_valence_edge_in_hse06_ev": 1.67, "below_conduction_edge_in_hse06_ev": 3.04, "above_valence_edge_in_r2scan_ev": 1.46, "notes_on_hse06": ["Here the spin changes on the atoms beside the Cu, and hardly on the Cu itself."]}], "vertical_levels": [{"from_charge": "0", "to_charge": "−1", "above_valence_edge_in_hse06_ev": 1.4, "below_conduction_edge_in_hse06_ev": 3.31}, {"from_charge": "−1", "to_charge": "−2", "above_valence_edge_in_hse06_ev": 2.58, "below_conduction_edge_in_hse06_ev": 2.13}, {"from_charge": "−2", "to_charge": "−1", "above_valence_edge_in_hse06_ev": 0.93, "below_conduction_edge_in_hse06_ev": 3.78}], "states_in_hse06": [{"charge": "0", "unpaired_electrons": 3, "carriers": "on or beside the defect", "lowest_of_the_charges_tried_at_fermi_levels": "below 0.62 eV", "formation_energy_in_r2scan_ev": 8.21, "bonds_of_the_added_Cu": "O at 1.80, O at 1.85, N at 1.95, N at 1.98 Å", "atoms_with_most_spin": [{"atom": "Cu110", "spin": 0.83}, {"atom": "N17", "spin": 0.83, "from_the_added_atom_angstrom": 2.0, "bonds": "Si at 1.78, Si at 1.79, Cu at 1.98 Å"}, {"atom": "N8", "spin": 0.71, "from_the_added_atom_angstrom": 2.0, "bonds": "Si at 1.73, Si at 1.76, Cu at 1.95 Å"}, {"atom": "O59", "spin": 0.11, "from_the_added_atom_angstrom": 1.8, "bonds": "Si at 1.57, Cu at 1.80 Å"}], "other_minima": [{"uncorrected_energy_over_this_in_hse06_ev": -0.13, "unpaired_electrons": 1, "carriers": "some trapped elsewhere in the film"}, {"uncorrected_energy_over_this_in_hse06_ev": 0.05, "unpaired_electrons": 1}, {"uncorrected_energy_over_this_in_hse06_ev": 0.06, "unpaired_electrons": 1}], "unpaired_electrons_tried_in_either_method": [1, 3], "starts": {"HSE06": 6, "r²SCAN": 18}, "largest_force_ev_per_angstrom": 0.012, "relaxed_positions_of_atoms_that_moved_over_0.15_angstrom": {"N8": [11.7, 5.13, 3.42], "N17": [8.97, 4.59, 5.61], "O52": [0.46, 1.31, 7.81], "O58": [0.41, 3.26, 5.93], "O59": [11.03, 6.8, 5.53], "O60": [10.37, 9.19, 5.15], "Si83": [8.38, 3.6, 6.97]}}, {"charge": "−1", "unpaired_electrons": 2, "carriers": "on or beside the defect", "lowest_of_the_charges_tried_at_fermi_levels": "above 0.62 eV and below 1.67 eV", "formation_energy_in_r2scan_ev": 8.46, "correction_included_in_hse06_ev": 0.25, "bonds_of_the_added_Cu": "O at 1.83, O at 1.88, N at 1.95, N at 1.96 Å", "atoms_with_most_spin": [{"atom": "Cu110", "spin": 0.8}, {"atom": "N17", "spin": 0.76, "from_the_added_atom_angstrom": 2.0, "bonds": "Si at 1.77, Si at 1.78, Cu at 1.96 Å"}], "other_minima": [{"uncorrected_energy_over_this_in_hse06_ev": 0.35, "unpaired_electrons": 0}], "unpaired_electrons_tried_in_either_method": [0, 2], "starts": {"HSE06": 2, "r²SCAN": 17}, "largest_force_ev_per_angstrom": 0.026, "relaxed_positions_of_atoms_that_moved_over_0.15_angstrom": {"N8": [11.68, 5.13, 3.44], "N17": [8.95, 4.61, 5.66], "O52": [0.45, 1.3, 7.81], "O58": [0.39, 3.28, 5.97], "O59": [11.03, 6.82, 5.52], "O60": [10.35, 9.22, 5.15], "Si83": [8.37, 3.59, 6.98]}}, {"charge": "−2", "unpaired_electrons": 1, "carriers": "on or beside the defect", "lowest_of_the_charges_tried_at_fermi_levels": "above 1.67 eV", "formation_energy_in_r2scan_ev": 9.91, "correction_included_in_hse06_ev": 1.01, "bonds_of_the_added_Cu": "O at 1.84, O at 1.91, N at 1.96, N at 1.97 Å", "atoms_with_most_spin": [{"atom": "Cu110", "spin": 0.76}], "unpaired_electrons_tried_in_either_method": [1], "starts": {"HSE06": 1, "r²SCAN": 13}, "largest_force_ev_per_angstrom": 0.03, "relaxed_positions_of_atoms_that_moved_over_0.15_angstrom": {"N8": [11.71, 5.14, 3.43], "N17": [9.01, 4.58, 5.64], "O52": [0.45, 1.29, 7.81], "O58": [0.47, 3.27, 5.98], "O59": [11.04, 6.86, 5.51], "O60": [10.35, 9.24, 5.15], "Si68": [10.36, 8.01, 6.31]}}]}